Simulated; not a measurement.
{"formula": "KHCO3", "space_group": "P2_1/c", "property": "band gap under pressure", "method": {"name": "r²SCAN+rVV10, from cells of slightly less and more volume with the shape and atoms relaxed, at 0 K", "program": "dft", "known_error": "In our tests of r²SCAN on nine mostly stiff crystals without moments, the gap's dE/d ln V was on average 1.0 eV from the measured one and its dE/dP 7 meV per GPa, though a soft crystal's error per GPa can be many times that."}, "notes": ["Its molecules, chains or layers are only weakly bound to one another, so the modulus, and any slope per GPa, is rough.", "The remaining notes are on the crystal's structure and ground state.", "The gap in r²SCAN+rVV10 is typically 20 to 30% too narrow, by our tests."], "structure": {"cell": {"a": 3.62, "b": 5.572, "c": 14.984, "beta": 105.48}, "sites": [["K", "4e", 0.0364, 0.0363, 0.166], ["H", "4e", 0.4818, 0.6948, 0.014], ["C", "4e", 0.3761, 0.5266, 0.1182], ["O", "4e", 0.2816, 0.5473, 0.1923], ["O", "4e", 0.4213, 0.7328, 0.0748], ["O", "4e", 0.4321, 0.1703, 0.5816]], "relaxed_in": "r²SCAN+rVV10", "starting_structure": "a measured one, of the deuterated compound, from the Crystallography Open Database"}, "values": {"gap_slope_with_pressure_meV_per_GPa": 166, "gap_slope_with_log_volume_eV": -4.42, "least_direct_gap_slope_with_log_volume_eV": -4.42, "hydrostatic_bulk_modulus_GPa": 26.7}, "ground_state": {"method": "r²SCAN+rVV10", "program": "dft", "energy_above_hull_meV_per_atom": 0, "band_gap_eV": 5.86, "magnetic_order": "none"}, "notes_on_the_results": {"notes": ["With 2% less and more volume (steps of 0.02 in ln V), and the shape and atoms relaxed, the pressure changes by +0.56 and −0.50 GPa, which is a bulk modulus of 26.7 GPa. Each 1% of volume changes a by 0.33%, b by 0.26% and c by 0.25%, and the angles too.", "The r²SCAN+rVV10 gap changes by +88 meV when squeezed and by −89 meV when stretched, so dE/d ln V is −4.42 eV and dE/dP is 165.8 meV per GPa.", "The gap stays direct, so the least direct gap has nearly the same slope.", "The remaining notes are on the crystal's structure and ground state.", "Its volume ends 5% smaller than in the measured structure from which it began. The calculation leaves out thermal and zero-point expansion."]}, "run_times": {"this_property": ["r²SCAN+rVV10 relaxation in a fixed cell, 9 runs (24 atoms, 140 k-points): from 11 s (1 step) to 34 s (7 steps) on 16 vCPUs (AMD EPYC), summing to 3.2 min.", "r²SCAN+rVV10 single point with band energies, 3 runs (24 atoms, bands at 44 k-points): from 8 s (36 k-points) to 8 s (30 k-points) on 16 vCPUs (AMD EPYC), summing to 24 s.", "Together these used 58 vCPU-minutes."]}}